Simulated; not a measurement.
{"material": "amorphous SiO₂/largely crystalline HfO₂ with an oxide layer of 50% Sr and 50% Y", "family": "dipole layers between amorphous silica and largely crystalline hafnia", "design": {"dopant": "Sr", "codopant": "Y", "share": 50}, "added_cations_1e14_per_cm2": {"Sr": 3.63, "Y": 3.63}, "method": "Learned potentials made this structure. NEP89 quenched the two films, and PET-MAD relaxed them, and then, with every mass set to 25 u, melted the middle of the stack at 5000 K, held it at 3200 K for 4.5 ps, cooled it to 1400 K in 9 ps and then to 100 K, and relaxed it. r²SCAN at 500 eV (PAW, Γ point, dipole correction) then relaxed it for up to 12 steps, towards 0.12 eV/Å. Atoms tagged 0 stayed where the potentials put them, and those tagged 2 moved as one body. The undoped stacks' and crystalline oxides' values were calculated beforehand in the DFT code, with the same PAW files. A threshold shift is the vacuum step of a blank, which is the same stack with a layer of HfO₂, less this stack's.", "check_against_measurements": "This method missed its check: for six elements, differences between mean shifts were 0.32 V off, where 0.25 was allowed and predicting no change gives 0.44. That supports a large change's direction, and not its size. The other quantities are unchecked. Measured with Sr alone, in other stacks: the most negative of five caps of unknown dose (Kirsch et al., Applied Physics Letters, 2008), whose shifts were 0.25 to 0.6 V in size (Sivasubramani et al., VLSI Symposium 2007). Measured with Y alone, in other stacks: −0.14 V for 0.1 nm of its oxide, and −0.22 V for 0.7 nm (Zheng et al., IEEE Transactions on Electron Devices, 2022).", "limits": "There is no silicon channel, gate metal or fixed charge, and the layer was put at the interface by hand. The potentials have no explicit long-range electrostatics. PET-MAD's energies favour large dipoles more than r²SCAN's do, so it probably exaggerates differences between layers. The slab's free faces can set its gap. The melt's height is fixed by an assumed volume for each oxide, which the added thickness mostly repeats.", "note": "This is one small glass. Its step scatters from glass to glass by 0.6 to 1.2 V, depending on the layer, so only the mean of many is a prediction. A state's shares are as the DFT code divides it among the atoms, and another division would give other shares.", "zero_of_the_shifts": "The blank only adds HfO₂ to HfO₂, which should shift nothing, yet its vacuum step lies 0.26 ± 0.05 V from that of the stack with no layer, for an unknown cause. So the zero of these shifts is unsure by about that much, and those from the blank were mostly more negative than the measured ones.", "threshold_shift_of_all_cells_V": {"mean": -0.611, "standard_error": 0.078, "cells": 128, "mean_from_the_stack_with_no_layer": -0.346}, "r2SCAN": {"vacuum_step_hafnia_less_silica_eV": 0.089, "slab_gap_eV": 3.765, "highest_filled_state_shares": {"Si": 0.0, "O": 0.93, "Hf": 0.04, "Y": 0.01, "Sr": 0.01}, "lowest_empty_state_shares": {"Si": 0.17, "O": 0.71, "Hf": 0.01, "Y": 0.03, "Sr": 0.08}, "threshold_shift_V": -2.491, "largest_force_left_eV_per_angstrom": 0.405, "dopants": {"Sr": {"effective_coordination_number": 5.49, "oxygen_bond_angstrom": 2.568, "share_of_its_oxygens_on_Si": 0.73, "share_of_its_oxygens_on_Hf": 0.27}, "Y": {"effective_coordination_number": 5.05, "oxygen_bond_angstrom": 2.247, "share_of_its_oxygens_on_Si": 0.41, "share_of_its_oxygens_on_Hf": 0.53}}, "Si_O_Si_bridges": 42, "oxygens_on_one_Si": 12, "O_O_bonds": 0}, "structure_from_the_learned_potentials": {"cell_angstrom": [10.5, 10.5, 29.0], "elements": "Si O O O O O Si Si Si O O Si O O O O Si O Si O O Si Si O O O Si O O Si O O Si Si O Si O Si O O Si Si Si O O O O O Si O O O O O O O O O Si O O O Si O Si O Si O O O Si O Hf Hf Hf O O O O O O O O O O O O Hf Hf Hf O O Hf Hf Hf O Hf Hf O Hf Hf O O O O O Hf O O O Hf Hf O Hf O O O Hf O Hf O O O O O O O O Hf O O O O O O Hf Hf Hf O Hf O O O O Y Sr Y Y O Sr O Sr O O O O O O O Sr O Y", "tags": "111000101110100101011000000101000111100011001001010100101011011010010101222211222112211111121122212121211122111121112212211112222212212122211122111111111111111111", "positions_angstrom": [[9.705, 6.362, 11.04], [8.812, 5.642, 9.836], [4.293, 10.175, 9.603], [1.648, 9.165, 5.562], [3.771, 7.743, 5.184], [7.476, 1.032, 5.825], [5.598, 4.13, 12.806], [8.667, 5.42, 8.238], [7.854, 8.812, 16.637], [7.555, 7.626, 17.76], [3.917, 2.063, 10.885], [5.131, 8.196, 5.971], [7.666, 0.556, 14.198], [7.151, 5.95, 8.118], [3.136, 3.356, 7.127], [2.93, 8.855, 14.21], [9.757, 3.975, 6.216], [6.532, 9.242, 15.811], [4.71, 3.02, 7.099], [1.957, 9.384, 10.723], [1.864, 4.217, 9.423], [0.182, 9.459, 6.178], [2.316, 7.725, 5.88], [6.136, 0.165, 7.847], [9.752, 8.157, 5.841], [8.655, 4.036, 7.404], [6.038, 0.501, 6.288], [10.291, 9.664, 12.447], [9.465, 2.635, 5.411], [1.716, 4.528, 11.074], [4.958, 1.707, 6.161], [1.26, 6.576, 5.461], [10.224, 6.617, 6.026], [3.528, 9.137, 10.569], [4.266, 3.146, 13.242], [5.316, 2.526, 10.228], [5.085, 0.042, 14.078], [5.891, 5.716, 7.129], [1.317, 1.88, 8.429], [0.708, 3.971, 6.933], [5.926, 10.323, 9.424], [3.199, 2.285, 12.324], [0.189, 0.71, 8.588], [9.818, 6.382, 7.597], [2.879, 0.82, 12.994], [0.458, 9.828, 7.754], [9.933, 0.17, 5.462], [6.339, 1.235, 10.272], [9.016, 1.282, 6.178], [1.835, 3.107, 11.954], [6.062, 6.858, 5.955], [10.304, 0.126, 10.066], [9.345, 1.273, 7.799], [4.539, 5.926, 8.021], [3.779, 7.649, 9.879], [2.402, 7.455, 7.49], [10.357, 7.796, 10.537], [9.585, 5.311, 5.288], [0.355, 9.31, 11.003], [2.73, 5.561, 11.718], [4.741, 8.423, 7.542], [4.249, 9.156, 12.017], [6.373, 0.213, 15.053], [5.104, 2.772, 8.644], [3.758, 9.948, 13.404], [5.697, 9.625, 5.465], [1.774, 3.389, 7.998], [0.231, 5.147, 11.359], [5.662, 4.224, 6.53], [5.855, 3.784, 11.125], [3.788, 7.325, 8.297], [6.751, 9.183, 10.18], [4.434, 4.547, 23.376], [7.934, 9.799, 23.394], [6.184, 1.882, 22.279], [7.934, 0.767, 22.002], [0.841, 7.004, 14.115], [7.893, 2.194, 18.204], [6.186, 8.505, 23.763], [4.435, 3.294, 21.791], [7.938, 8.548, 21.809], [1.123, 4.835, 18.053], [6.082, 4.837, 16.42], [6.182, 5.694, 23.809], [6.181, 0.448, 23.815], [6.068, 1.368, 16.19], [4.431, 10.255, 18.079], [2.689, 6.178, 18.618], [4.48, 8.808, 19.612], [6.055, 5.89, 18.072], [9.056, 8.313, 15.681], [4.434, 0.766, 21.994], [9.844, 5.938, 18.197], [0.982, 3.554, 19.785], [4.433, 9.801, 23.391], [0.934, 0.768, 21.995], [0.934, 4.548, 23.382], [7.94, 3.581, 19.692], [4.436, 8.546, 21.808], [6.13, 0.978, 18.345], [7.932, 4.546, 23.38], [9.749, 5.137, 16.176], [2.684, 0.451, 23.812], [6.167, 2.144, 20.137], [6.307, 9.948, 19.702], [2.673, 4.736, 20.096], [2.686, 7.137, 22.288], [9.68, 3.255, 23.755], [9.672, 2.161, 20.107], [2.654, 9.882, 19.781], [4.39, 3.55, 19.725], [0.897, 8.867, 19.566], [9.687, 8.507, 23.765], [7.928, 8.681, 19.676], [9.563, 7.345, 19.934], [0.99, 7.376, 18.14], [7.934, 6.022, 21.996], [9.683, 1.885, 22.283], [0.956, 2.269, 18.287], [9.685, 7.138, 22.29], [2.686, 5.695, 23.809], [4.399, 7.337, 18.187], [9.641, 9.924, 19.736], [9.794, 4.671, 19.815], [2.694, 7.423, 20.181], [2.685, 3.255, 23.747], [0.929, 3.295, 21.797], [9.685, 0.45, 23.816], [2.684, 1.884, 22.278], [7.933, 3.295, 21.794], [4.554, 2.288, 18.161], [9.684, 5.695, 23.809], [0.936, 6.02, 21.995], [2.738, 2.121, 20.083], [0.934, 8.545, 21.808], [9.763, 1.025, 18.22], [0.934, 9.802, 23.39], [6.185, 7.137, 22.288], [6.183, 3.253, 23.748], [2.714, 0.939, 18.263], [4.11, 4.805, 18.026], [6.09, 4.66, 19.73], [4.435, 6.02, 21.991], [2.684, 8.507, 23.762], [2.866, 6.3, 13.768], [6.37, 6.77, 11.004], [1.014, 3.375, 16.286], [9.426, 6.495, 14.458], [8.667, 6.611, 12.251], [8.062, 0.193, 11.934], [8.139, 10.07, 17.675], [7.897, 3.142, 15.769], [5.199, 5.692, 12.906], [9.919, 1.8, 16.315], [2.709, 4.667, 15.282], [6.835, 3.663, 13.671], [7.989, 5.097, 18.269], [6.243, 7.435, 20.135], [2.684, 1.912, 16.403], [0.647, 9.54, 14.818], [0.956, 10.244, 17.903], [4.363, 3.423, 16.073]]}, "structure_after_r2SCAN": {"cell_angstrom": [10.5, 10.5, 29.0], "elements": "Si O O O O O Si Si Si O O Si O O O O Si O Si O O Si Si O O O Si O O Si O O Si Si O Si O Si O O Si Si Si O O O O O Si O O O O O O O O O Si O O O Si O Si O Si O O O Si O Hf Hf Hf O O O O O O O O O O O O Hf Hf Hf O O Hf Hf Hf O Hf Hf O Hf Hf O O O O O Hf O O O Hf Hf O Hf O O O Hf O Hf O O O O O O O O Hf O O O O O O Hf Hf Hf O Hf O O O O Y Sr Y Y O Sr O Sr O O O O O O O Sr O Y", "tags": "111000101110100101011000000101000111100011001001010100101011011010010101222211222112211111121122212121211122111121112212211112222212212122211122111111111111111111", "positions_angstrom": [[9.786, 6.39, 10.95], [8.85, 5.606, 9.821], [4.339, 10.15, 9.651], [1.648, 9.165, 5.562], [3.771, 7.743, 5.184], [7.476, 1.032, 5.825], [5.548, 4.194, 12.597], [8.667, 5.42, 8.238], [8.168, 9.182, 16.112], [7.817, 7.988, 17.186], [3.91, 2.068, 10.775], [5.131, 8.196, 5.971], [8.002, 1.062, 13.767], [7.151, 5.95, 8.118], [3.136, 3.356, 7.127], [3.363, 9.251, 14.497], [9.757, 3.975, 6.216], [6.929, 9.545, 15.133], [4.71, 3.02, 7.099], [1.975, 9.42, 10.59], [1.846, 4.25, 9.372], [0.182, 9.459, 6.178], [2.316, 7.725, 5.88], [6.136, 0.165, 7.847], [9.752, 8.157, 5.841], [8.655, 4.036, 7.404], [6.038, 0.501, 6.288], [10.335, 9.595, 12.368], [9.465, 2.635, 5.411], [1.769, 4.556, 11.016], [4.958, 1.707, 6.161], [1.26, 6.576, 5.461], [10.224, 6.617, 6.026], [3.534, 9.105, 10.566], [4.182, 3.291, 13.019], [5.341, 2.5, 10.192], [5.454, 0.323, 13.452], [5.891, 5.716, 7.129], [1.317, 1.88, 8.429], [0.708, 3.971, 6.933], [5.949, 10.309, 9.413], [3.178, 2.32, 12.194], [0.189, 0.71, 8.588], [9.818, 6.382, 7.597], [2.949, 0.856, 12.887], [0.458, 9.828, 7.754], [9.933, 0.17, 5.462], [6.362, 1.219, 10.236], [9.016, 1.282, 6.178], [1.785, 3.097, 11.845], [6.062, 6.858, 5.955], [10.308, 0.124, 10.047], [9.345, 1.273, 7.799], [4.539, 5.926, 8.021], [3.784, 7.635, 9.869], [2.402, 7.455, 7.49], [10.427, 7.789, 10.365], [9.585, 5.311, 5.288], [0.402, 9.27, 10.936], [2.865, 5.527, 11.571], [4.741, 8.423, 7.542], [4.133, 9.021, 12.06], [6.693, 0.577, 14.522], [5.104, 2.772, 8.644], [4.001, 10.112, 13.349], [5.697, 9.625, 5.465], [1.774, 3.389, 7.998], [0.304, 5.201, 11.334], [5.662, 4.224, 6.53], [5.912, 3.783, 10.993], [3.788, 7.325, 8.297], [6.816, 9.163, 10.092], [4.807, 4.797, 22.774], [8.307, 10.049, 22.793], [6.557, 2.132, 21.678], [8.307, 1.017, 21.4], [1.274, 7.371, 13.584], [8.281, 2.53, 17.604], [6.558, 8.755, 23.162], [4.808, 3.544, 21.19], [8.311, 8.799, 21.207], [1.504, 5.088, 17.498], [6.516, 5.166, 15.918], [6.555, 5.944, 23.207], [6.554, 0.698, 23.214], [6.334, 1.629, 15.704], [4.829, 10.528, 17.529], [3.07, 6.432, 18.008], [4.831, 9.07, 19.025], [6.429, 6.204, 17.553], [9.497, 8.75, 15.32], [4.807, 1.016, 21.392], [10.246, 6.2, 17.682], [1.384, 3.812, 19.2], [4.806, 10.051, 22.79], [1.306, 1.018, 21.393], [1.307, 4.798, 22.78], [8.317, 3.888, 19.117], [4.809, 8.796, 21.206], [6.51, 1.246, 17.825], [8.305, 4.796, 22.778], [10.135, 5.435, 15.65], [3.057, 0.701, 23.21], [6.555, 2.414, 19.55], [6.664, 10.209, 19.182], [3.054, 5.01, 19.512], [3.058, 7.387, 21.687], [10.053, 3.505, 23.153], [10.047, 2.412, 19.514], [3.007, 10.147, 19.17], [4.77, 3.83, 19.15], [1.268, 9.115, 18.958], [10.06, 8.757, 23.163], [8.265, 8.949, 19.111], [9.941, 7.616, 19.338], [1.364, 7.64, 17.529], [8.308, 6.272, 21.394], [10.056, 2.135, 21.682], [1.329, 2.527, 17.7], [10.058, 7.388, 21.688], [3.059, 5.945, 23.208], [4.761, 7.624, 17.59], [9.995, 10.179, 19.09], [10.188, 4.92, 19.267], [3.054, 7.686, 19.567], [3.058, 3.505, 23.145], [1.302, 3.545, 21.196], [10.058, 0.7, 23.214], [3.057, 2.134, 21.676], [8.306, 3.545, 21.193], [4.908, 2.56, 17.602], [10.057, 5.945, 23.208], [1.308, 6.27, 21.394], [3.11, 2.386, 19.488], [1.307, 8.795, 21.206], [10.125, 1.309, 17.676], [1.307, 10.052, 22.789], [6.558, 7.387, 21.686], [6.556, 3.503, 23.147], [3.106, 1.206, 17.677], [4.522, 5.085, 17.48], [6.475, 4.921, 19.174], [4.808, 6.27, 21.389], [3.057, 8.757, 23.16], [3.225, 6.592, 13.514], [6.539, 6.804, 10.856], [1.423, 3.648, 15.738], [9.884, 6.971, 14.11], [8.757, 6.723, 12.133], [8.245, 0.216, 11.671], [8.374, 10.453, 17.127], [8.321, 3.408, 15.252], [5.314, 5.79, 12.628], [10.35, 1.98, 15.716], [3.09, 5.021, 14.965], [6.588, 3.643, 13.639], [8.38, 5.46, 17.76], [6.61, 7.675, 19.534], [3.055, 2.16, 15.809], [1.024, 10.156, 14.717], [1.318, 10.507, 17.296], [4.836, 3.689, 15.56]]}, "run_times": ["melt and quench of 2 cells with the learned potential PET-MAD, 64 runs (162 atoms): 1,998 to 7,492 s each on 4 vCPUs (AMD EPYC, Intel Xeon).", "r²SCAN relaxation, 128 runs (162 atoms): 122 to 1,138 s each on 16 vCPUs (AMD EPYC, Intel Xeon).", "HSE06 single point, 4 runs (162 atoms): 464 to 1,174 s each on 16 vCPUs (AMD EPYC, Intel Xeon)."]}